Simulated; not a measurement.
{"formula": "Cu2GeO4", "space_group": "I4_1/amd", "property": "relaxed structure and formation energy", "method": {"name": "r²SCAN", "program": "dft", "known_error": "On oxides and halides in our tests, it missed measured formation enthalpies by 0.07 eV per atom and volumes by 1% on average. Its competing phases and elements may have used one too. Put on one zero, their energies agreed within 0.13 meV per atom in nine of ten, but about one magnetic run in fifty ended in another state."}, "notes": ["A learned potential took the relaxation's first steps, and DFT finished it. No distortion of lower symmetry was looked for, except any that an order of spins or orbitals brings, so the crystal may be unstable against one.", "The hull is built from a list of measured and predicted phases of these elements, in the same method. Most of those were relaxed by a learned potential and then loosely by DFT, which in a few left the potential's cell as it was.", "In our tests the cohesive energies of 22 transition metals missed by 0.4 eV per atom on average, and a compound carries its elements' errors in proportion.", "The formation energy is relative to fcc Cu, diamond Ge and O₂ molecules.", "Our list of phases has no other structure of this formula, so none was compared.", "Its gap is called direct or indirect in the zone of the magnetic cell, which is twice as large as the crystal's primitive cell and folds its bands.", "r²SCAN can choose the wrong magnetic order, or give one to a crystal that really has none."], "caution": "Some of these results are doubtful; see the notes after them.", "values": {"formation_energy_eV_per_atom": -1.178, "energy_above_hull_meV_per_atom": 42, "cohesive_energy_eV_per_atom": 4.47, "band_gap_eV": 1.59, "gap_is_direct": false, "least_direct_gap_eV": 1.6, "density_g_per_cm3": 5.79, "volume_Å3_per_atom": 10.81, "magnetic_order": "antiferromagnetic", "kind_of_order_is_decided_in_this_method": true, "net_moment_μB_per_formula_unit": 0.0, "dimensions_of_bonding": 3, "is_polar": false, "nearest_neighbours_Å": {"Ge–O": 1.77, "Cu–O": 1.94}, "neighbours": {"Cu": "6 O (4 at 1.94 and 2 at 2.65 Å) [CuO₄ square]", "Ge": "4 O at 1.77 Å [GeO₄ tetrahedron]", "O": "1 Ge at 1.77 Å and 3 Cu (2 at 1.94 and 1 at 2.65 Å)"}, "shortest_distances_of_other_pairs_Å": {"Cu–Cu": 2.78, "Cu–Ge": 3.34, "Ge–Ge": 3.7}, "lowest_mixture_of_other_formulas": [{"formula": "CuO", "space_group": "C2/c", "share_of_atoms": 0.571, "formation_energy_eV_per_atom": -0.771, "structure_is_from": "the Materials Project"}, {"formula": "GeO2", "space_group": "P4_2/mnm", "share_of_atoms": 0.429, "formation_energy_eV_per_atom": -1.818, "structure_is_from": "the Materials Project"}], "energy_above_that_mixture_meV_per_atom": 42}, "structure": {"origin_choice": 2, "cell": {"a": 5.557, "c": 9.805}, "sites": [["Cu", "8c", 0, 0, 0], ["Ge", "4b", 0, 0.25, 0.375], ["O", "16h", 0, 0.0094, 0.73]], "relaxed_in": "r²SCAN", "before_relaxation": {"source": "a calculated one from the Materials Project", "space_group": "I4_1/amd", "origin_choice": 2, "cell": {"a": 5.595, "c": 10.446}, "sites": [["Cu", "8c", 0, 0, 0], ["Ge", "4b", 0, 0.25, 0.375], ["O", "16h", 0, 0.0131, 0.7233]]}}, "measured": ["The measured magnetic order is antiferromagnetic, with spins up-up-down-down along each chain, at 2 K, by neutron diffraction, on a powder (Zou et al., arXiv:1610.07113, 2016).", "The measured ordered moment of its Cu atoms is about 0.89 μB, at 2 K, by neutron diffraction, on a powder (Zou et al., arXiv:1610.07113, 2016).", "A real order can be non-collinear, or repeat over a longer distance than any of the few arrangements that are calculated.", "An ordered moment that is measured by neutrons includes the orbital part, and in an antiferromagnet is lowered by zero-point fluctuations of the spins, while a calculated one is the spin within a sphere."], "notes_on_the_results": {"notes": ["Through its 6 O, Cu shares edges with 6 Cu, and corners with 6 Ge. Through its 4 O, Ge shares corners with 12 Cu.", "The relaxed crystal is itself among the listed phases, one from the Materials Project, and the Materials Project or the COD lists a sample in its space group.", "Without a U, the gap in r²SCAN of a compound with moments on an open d shell can be several times too narrow."]}, "run_times": {"relaxation_and_ground_state": ["r²SCAN single point, 9 runs: from 5 s (14 atoms, 147 k-points, light settings) to 28 s (28 atoms, 64 k-points, spin-polarised, light settings) on 4 vCPUs (AMD EPYC), summing to 2.1 min.", "r²SCAN single point, 5 runs (spin-polarised): from 6 s (14 atoms, 147 k-points, light settings) to 30 s (28 atoms, 128 k-points) on 16 vCPUs, summing to 82 s.", "r²SCAN relaxation, 2 runs (spin-polarised): 10 s (14 atoms, 147 k-points, 7 steps) and 16 s (28 atoms, 32 k-points, 6 steps) on 16 vCPUs (AMD EPYC).", "r²SCAN single point with band energies, 3 runs (28 atoms, 128 k-points, spin-polarised): from 30 s (bands at 15 k-points) to 84 s (bands at 41 k-points) on 16 vCPUs, summing to 2.7 min.", "Together these used 80 vCPU-minutes."]}}